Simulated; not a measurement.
{"formula": "YB6", "space_group": "Pm-3m", "property": "core-level binding energy in X-ray photoemission", "of": {"line": "B 1s"}, "method": {"name": "HSE06 without the valence electrons' spin–orbit coupling, with a core electron lifted to the Fermi level on one atom in a supercell of 56 atoms, and the valence electrons relaxed (ΔSCF)", "program": "dft", "known_error": "In our tests without moments, this calculation in HSE06 missed 25 measured lines of B to Ti by 0.45 eV on average, mostly on the low side."}, "notes": ["The energies are the calculation's own, with no measured line to set their scale. In the supercell, the DFT code's search for a lower state of the electrons was off. Satellites, vibrations and surfaces are left out."], "structure": {"cell": {"a": 4.089}, "sites": [["Y", "1a", 0, 0, 0], ["B", "6f", 0.1989, 0.5, 0.5]], "relaxed_in": "r²SCAN", "starting_structure": "a calculated one from the Materials Project"}, "values": {"binding_energy_from_the_fermi_level_eV": 188.02, "counted_from": "the Fermi level"}, "ground_state": {"method": "r²SCAN", "program": "dft", "energy_above_hull_meV_per_atom": 13, "magnetic_order": "none"}, "notes_on_the_results": {"notes": ["The same calculation in plain r²SCAN gives 188.31 eV. Part of that difference is the core's own, and alike in all of the element's crystals.", "The energies include −0.12 eV, by which a finer search of the k-points moves their zero in the ground state's own functional."]}, "run_times": {"this_property": ["HSE06 single point (7 atoms, 432 k-points): 15 s on 16 vCPUs (AMD EPYC).", "HSE06 ΔSCF core-level binding energy from a ground state and a spin-polarised core-hole run (56 atoms, 54 k-points): 6.8 min on 32 vCPUs (AMD EPYC).", "r²SCAN single point (7 atoms, 432 k-points): 3 s on 4 vCPUs (AMD EPYC).", "r²SCAN ΔSCF core-level binding energy from a ground state and a spin-polarised core-hole run (56 atoms, 54 k-points): 48 s on 16 vCPUs (AMD EPYC).", "Together these used 3.9 vCPU-hours."]}}